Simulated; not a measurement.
{"formula": "CoSc2TiO6", "space_group": "R3", "property": "lattice thermal conductivity", "of": {"temperature_K": 300}, "method": {"name": "the phonons' Boltzmann equation with three-phonon, four-phonon and isotope scattering but none by spins, and wave-like tunnelling between branches, on forces from r²SCAN+U", "program": "The DFT code, phono3py 4.13 and FourPhonon 1.3, with our own scripts for the force constants", "known_error": "In our test of r²SCAN near 300 K on 44 crystals that are bonded in three dimensions, it lay typically 13% above single crystals' measured values and 50% above polycrystals', and one in ten was off by a factor of 2. None of those was a metal or a magnet, or held hydrogen."}, "notes": ["The crystal is taken as perfectly ordered, and any mixing of its elements on one kind of site, as in a solid solution, would usually lower the conductivity, and greatly if their masses differ widely.", "The conductivity is a mean over directions, for the perfect lattice as it is at 0 K, whether or not that survives to this temperature.", "The force constants were fitted to the forces in 70 randomly displaced supercells, with Born charges found by perturbation theory with PBEsol+U, on the crystal as relaxed in that, with a U of 3.32 eV on Co.", "The forces are those of the antiferromagnetic state that was calculated, at 0 K. Heat that the spins carry is left out, and so is their scattering of phonons. That scattering would lower the lattice's part, above all where the spins are disordered. In our test at 300 K, MnF₂, MnO and MnTe, and NiO and Fe₂O₃ with a U, came out at 0.7 to 1.4 times their measured conductivities, but Cr₂O₃ at 3.4 times.", "The strongest bonds set the cubic forces' share, which says little of a loosely held atom.", "The carriers' medians are weighted by the heat that each mode carries, and that of the free path needn't be the product of the other two. These medians follow whichever modes still carry the heat, so more scattering can raise them.", "Branches are counted from the lowest at each wavevector.", "The phonons' mesh has 1,089 wavevectors, and a listed mode's share of the heat is that of all its equivalent wavevectors together. The modes nearest Γ also stand for the longer waves that the mesh misses, so their shares, and those of the lowest frequencies, depend on the mesh.", "Tunnelling between branches is in the conductivity, and is left out of the shares of the heat and of the medians.", "An element's sites are numbered in the order in which the structure lists them.", "The heat capacity and the diffusivity too are the vibrations' alone.", "Wavevectors q are in the reciprocal axes of the conventional cell.", "The remaining notes are on the crystal's structure and ground state.", "In our tests on oxides, the gap in r²SCAN with a U missed measured ones by 0.5 eV on average, and was about as often too wide as too narrow.", "r²SCAN+U can choose the wrong magnetic order, or give one to a crystal that really has none."], "structure": {"cell": {"a": 5.218, "c": 14.017}, "sites": [["Co", "3a", 0, 0, 0], ["Sc", "3a", 0, 0, 0.2162], ["Sc", "3a", 0, 0, 0.7144], ["Ti", "3a", 0, 0, 0.5065], ["O", "9b", 0.0029, 0.7104, 0.6072], ["O", "9b", 0.0066, 0.3671, 0.7787]], "relaxed_in": "r²SCAN+U (U = 2.3 eV on Co and 1.4 eV on Ti)", "starting_structure": "a calculated one from the Alexandria database"}, "values": {"conductivity_W_per_m_K": 8.2, "conductivity_by_axis_W_per_m_K": {"a": 8.2, "b": 8.2, "c": 8.1}, "isotopically_pure_conductivity_W_per_m_K": 8.2, "conductivity_in_100_nm_grains_W_per_m_K": 5.2, "conductivity_by_axis_within_one_100_nm_grain_W_per_m_K": {"a": 5.2, "b": 5.2, "c": 5.1}, "frequency_below_which_heat_is_carried_in_100_nm_grains_cm-1": {"50%": 100, "90%": 225}, "percent_of_heat_by_the_lowest_three_branches_in_100_nm_grains": 77, "lattice_thermal_diffusivity_mm2_per_s": 2.9, "isochoric_heat_capacity_MJ_per_m3_K": 2.87, "heat_carriers": {"median_free_path_nm": 50, "median_speed_km_per_s": 4.0, "median_lifetime_ps": 10, "percent_of_heat_capacity_that_carries_half_the_heat": 0.57}, "frequency_below_which_heat_is_carried_cm-1": {"50%": 78, "90%": 191}, "percent_of_heat_by_frequency_cm-1": {"0 to 50": 22, "50 to 75": 25, "75 to 100": 19, "100 to 125": 15, "125 to 150": 4, "150 to 175": 3, "175 to 200": 3, "200 to 225": 3, "225 to 250": 1, "over 250": 5}, "percent_of_heat_by_branch": {"1": 24, "2": 37, "3": 25, "4": 2, "5": 2, "6": 2, "7 to 30": 8}, "modes_that_carry_the_most_heat": [{"branch": 3, "at": "q = (1/11, 0, 0)", "equivalent_wavevectors": 6, "frequency_cm-1": 56, "speed_km_per_s": 8.3, "lifetime_ps": 26, "percent_of_heat": 7.6}, {"branch": 2, "at": "q = (1/11, 0, 1/3)", "equivalent_wavevectors": 6, "frequency_cm-1": 46, "speed_km_per_s": 4.3, "lifetime_ps": 61, "percent_of_heat": 5.0}, {"branch": 2, "at": "q = (1/11, 0, 0)", "equivalent_wavevectors": 6, "frequency_cm-1": 29, "speed_km_per_s": 4.1, "lifetime_ps": 54, "percent_of_heat": 4.0}, {"branch": 1, "at": "q = (0, 1/11, 1/3)", "equivalent_wavevectors": 6, "frequency_cm-1": 45, "speed_km_per_s": 4.3, "lifetime_ps": 48, "percent_of_heat": 3.9}, {"branch": 1, "at": "q = (1/11, 0, 0)", "equivalent_wavevectors": 6, "frequency_cm-1": 26, "speed_km_per_s": 4.2, "lifetime_ps": 48, "percent_of_heat": 3.6}, {"branch": 3, "at": "q = (0, 0, 1/3)", "equivalent_wavevectors": 2, "frequency_cm-1": 60, "speed_km_per_s": 7.4, "lifetime_ps": 28, "percent_of_heat": 3.1}, {"branch": 2, "at": "q = (0, 1/11, 1/3)", "equivalent_wavevectors": 6, "frequency_cm-1": 45, "speed_km_per_s": 4.3, "lifetime_ps": 32, "percent_of_heat": 2.7}, {"branch": 3, "at": "q = (1/11, 0, 1/3)", "equivalent_wavevectors": 6, "frequency_cm-1": 81, "speed_km_per_s": 7.6, "lifetime_ps": 10, "percent_of_heat": 2.6}], "heat_capacity_weighted_anharmonic_linewidth_percent_of_frequency": 2.0, "cubic_forces_at_classical_thermal_displacements_percent_of_harmonic": 15, "four_phonon_percent_of_heat_carrying_phonons_scattering": 5, "tunnelling_percent_of_conductivity": 6}, "ground_state": {"method": "r²SCAN+U", "program": "dft", "energy_above_hull_meV_per_atom": 22, "magnetic_order": "antiferromagnetic"}, "notes_on_the_results": {"notes": ["The conductivity would be 5% higher without four-phonon scattering, and unchanged in the relaxation-time approximation.", "Our own correction for the longest sound waves, which phono3py's mesh samples poorly, gives 14% of the conductivity.", "The grains' walls are taken to scatter every phonon. The conductivity in grains includes 0.47 W/(m K) of tunnelling, which was calculated again with the walls' scattering added to the modes' widths. The values by axis within one grain include tunnelling.", "Tunnelling isn't calculated again for the mean values without four-phonon scattering and with one isotope of each element, but is held at 0.47 W/(m K).", "By the fitted force constants, the lowest optical mode at Γ is 161 cm⁻¹, moving the atoms mostly along c, with 63% of its kinetic energy on Co, 17% on Sc (13% on Sc2) and 12% on O; and the lowest mode of the waves that double the cell, at q = (0, 1/2, 1), is 121 cm⁻¹, with 34% of its kinetic energy on Sc (18% on Sc1 and 16% on Sc2), 33% on Co, 18% on O and 14% on Ti. A mode can be low because its atoms are heavy, so these shares needn't show which atom is held most loosely.", "A separate calculation of its harmonic spectrum, by frozen waves, found no imaginary mode at its own wavevectors."]}, "run_times": {"this_property": ["Drawing of randomly displaced supercells: 2 s on 4 vCPUs (Intel Xeon).", "r²SCAN+U single point, 74 runs (spin-polarised): from 15 s (60 atoms, 6 k-points) to 3.9 min (100 atoms, 4 k-points) on 16 vCPUs, summing to 72 min.", "PBEsol+U single point, 4 runs (20 atoms, spin-polarised): from 9 s (32 k-points, light settings) to 11 s (49 k-points) on 4 vCPUs (Intel Xeon), summing to 39 s.", "PBEsol+U single point (20 atoms, 196 k-points, spin-polarised): 14 s on 16 vCPUs (Intel Xeon).", "PBEsol+U search for the lowest filling of the orbitals, 2 runs (20 atoms, 16 k-points, spin-polarised, light settings): 7 to 39 s each on 4 vCPUs (Intel Xeon).", "PBEsol+U relaxation (20 atoms, 49 k-points, spin-polarised, 6 steps): 6 s on 16 vCPUs (AMD EPYC).", "PBEsol+U single point with band energies, 2 runs (20 atoms, 196 k-points, spin-polarised): 14 s (bands at 24 k-points) and 29 s (bands at 48 k-points) on 16 vCPUs (Intel Xeon).", "PBEsol+U DFPT permittivity and Born charges with their ground state (20 atoms, 81 k-points, spin-polarised): 4.1 min on 16 vCPUs (Intel Xeon).", "phono3py and FourPhonon, phonon Boltzmann transport with three-phonon scattering and randomly sampled four-phonon processes, after a fit of force constants to given forces (10 atoms, 1,089 three-phonon q-points): 4.3 min on 16 vCPUs (Intel Xeon).", "Together these used 22 vCPU-hours."]}}